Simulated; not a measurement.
{"formula": "NiAgAu2", "space_group": "P4/mmm", "property": "electric field gradients and quadrupole couplings", "method": {"name": "r²SCAN", "program": "our DFT code", "known_error": "These runs use our DFT code's usual PAW data, as the ground state did."}, "notes": ["The gradients are for atoms at rest. Vzz is the tensor's principal value of largest size. A coupling is the size of eQVzz/h, for the isotope's tabulated quadrupole moment Q (Stone, IAEA, INDC(NDS)-0833, 2021).", "Spin–orbit coupling is left out, which can move the gradients at and beside Au. In our tests it moved some heavy elements' by next to nothing, and Bi's in Bi₂Se₃ by over half.", "The gradients are those of the magnetic state, whose order, uneven filling of the orbitals or slight distortion can give a site a gradient or an asymmetry that the structure's symmetry forbids. Where it makes a site's atoms differ, the largest is given. An NQR line leaves out the hyperfine field of that order, which would split it."], "caution": "Some of these results are doubtful; see the notes after them.", "values": {"sites": {"Ni": {"Vzz_1e21_V_per_m2": -3.12, "asymmetry": 0.0, "isotope": "61Ni", "quadrupole_coupling_size_MHz": 12.2, "highest_NQR_line_MHz": 6.12}, "Ag": {"Vzz_1e21_V_per_m2": -1.85, "asymmetry": 0.0}, "Au": {"Vzz_1e21_V_per_m2": 3.78, "asymmetry": 0.0, "Vzz_axis": "along c", "isotope": "197Au", "quadrupole_coupling_size_MHz": 50.1, "highest_NQR_line_MHz": 25.0}}}, "structure": {"cell": {"a": 2.92, "c": 7.355}, "sites": [["Ni", "1a", 0, 0, 0], ["Ag", "1b", 0, 0, 0.5], ["Au", "2h", 0.5, 0.5, 0.2222]], "relaxed_in": "r²SCAN", "starting_structure": "a calculated one from the Alexandria database"}, "ground_state": {"method": "r²SCAN", "program": "our DFT code", "energy_above_hull_meV_per_atom": 74, "magnetic_order": "antiferromagnetic"}, "notes_on_the_results": {"notes": ["By Löwdin's projections in our DFT code, Au's d orbitals hold 9.75 electrons, and dxy + dx²−y² − (dxz + dyz)/2 − dz² is −0.01, with z along the axis of Vzz. These counts move charge from anions to cations, so they compare only between sites with like neighbours, and to about 0.03 electron. A positive imbalance makes Vzz more positive, but uneven p orbitals, which aren't counted, often outweigh it.", "The gradient at Au is less sure than the known error says. Those of linear gold(I) were 11 to 38% too small, and those of square-planar gold(III) up to 1.9 mm/s off, most of all where the measured one is near zero.", "The gradient at Ni is less sure than the known error says. In our repeats of gradients over 0.3 × 10²¹ V/m² that passed our other checks, our DFT code's and VASP's sizes differed by over a quarter at 17 of 48 sites of Ni, against 4% of the sites of most other elements.", "At Ni and Ag, a coarser mesh of k-points may change the gradient by up to a quarter, or by 0.04 × 10²¹ V/m² where it is small.", "The remaining notes are on the crystal's structure and ground state.", "Only some starts reach its moments, and DFT often gives such a metal moments that the real one lacks, so this one's may not be real."]}, "run_times": {"this_property": ["Our DFT code, r²SCAN single point with electric field gradients (8 atoms, 3,087 k-points, spin-polarised): 1.8 min on 16 vCPUs (Intel Xeon).", "Our DFT code, r²SCAN single point with electric field gradients on a coarser k-mesh as a check (8 atoms, 1,728 k-points, spin-polarised): 1.7 min on 4 vCPUs (Intel Xeon).", "Our DFT code, r²SCAN single point (8 atoms, 1,728 k-points, spin-polarised): 32 s on 16 vCPUs (AMD EPYC).", "Together these used 44 vCPU-minutes."]}}